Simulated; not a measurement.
{"formula": "C24H37AuCl4O10", "space_group": "P-1", "property": "relaxed structure and formation energy", "method": {"name": "r²SCAN+rVV10", "program": "dft", "known_error": "On molecular and organic crystals with hydrogen in our tests, none with a Hubbard U, it put 14 formation energies 0.1 eV per atom below their measured enthalpies, and made volumes 5% too small, on average. Its competing phases and elements may have used any of our builds. Put on one zero, their energies agreed within 0.13 meV per atom in nine of ten, but about one magnetic run in fifty ended in another state."}, "notes": ["The values with spin–orbit coupling rest on a further run, with no atom moved. All the others leave it out.", "The hull is built from a list of measured and predicted phases of these elements, in the same method. Most of those were relaxed by a learned potential and then loosely by DFT, which in a few left the potential's cell as it was.", "In our tests the cohesive energies of 22 transition metals missed by 0.4 eV per atom on average, and a compound carries its elements' errors in proportion.", "The formation energy leaves out zero-point energy, which matters with so much hydrogen.", "The cohesive energy is relative to free atoms, and not to free molecules.", "An organic compound can lie far above the hull and still keep, since its bonds change only over high barriers.", "The groups are judged by their atoms' distances, and leave out bonds to metals.", "A label such as H1 counts that element's sites, in the structure's order.", "The formation energy is relative to fcc Au, H₂ molecules, graphite, O₂ molecules and Cl₂ molecules.", "Our list of phases has no other structure of this formula, so none was compared."], "caution": "Some of these results are doubtful; see the notes after them.", "structure": {"cell": {"a": 7.578, "b": 8.305, "c": 11.622, "alpha": 85.76, "beta": 89.23, "gamma": 74.53}, "sites": [["Au", "1a", 0, 0, 0], ["H", "1h", 0.5, 0.5, 0.5], ["H", "2i", 0.0268, 0.563, 0.6381], ["H", "2i", 0.0643, 0.5897, 0.2876], ["H", "2i", 0.037, 0.1463, 0.7612], ["H", "2i", 0.108, 0.8376, 0.7703], ["H", "2i", 0.1666, 0.4983, 0.8278], ["H", "2i", 0.1928, 0.2957, 0.1847], ["H", "2i", 0.2268, 0.2797, 0.8144], ["H", "2i", 0.2598, 0.6846, 0.6059], ["H", "2i", 0.2717, 0.0118, 0.2757], ["H", "2i", 0.2974, 0.4162, 0.5039], ["H", "2i", 0.3335, 0.8376, 0.4303], ["H", "2i", 0.3518, 0.6782, 0.2507], ["H", "2i", 0.3574, 0.4922, 0.0918], ["H", "2i", 0.3904, 0.4242, 0.3809], ["H", "2i", 0.4064, 0.6069, 0.8798], ["H", "2i", 0.4092, 0.1797, 0.136], ["H", "2i", 0.4862, 0.0318, 0.3269], ["H", "2i", 0.504, 0.2895, 0.8649], ["C", "2i", 0.0605, 0.4338, 0.6747], ["C", "2i", 0.1013, 0.0798, 0.6884], ["C", "2i", 0.1406, 0.9055, 0.693], ["C", "2i", 0.1468, 0.1668, 0.5912], ["C", "2i", 0.2086, 0.4012, 0.766], ["C", "2i", 0.2248, 0.8198, 0.6009], ["C", "2i", 0.2273, 0.0799, 0.4959], ["C", "2i", 0.2681, 0.9064, 0.5019], ["C", "2i", 0.3353, 0.2352, 0.2108], ["C", "2i", 0.3442, 0.0994, 0.3049], ["C", "2i", 0.4645, 0.4614, 0.1584], ["C", "2i", 0.4788, 0.6215, 0.206], ["O", "2i", 0.1163, 0.3373, 0.5768], ["O", "2i", 0.256, 0.1787, 0.4031], ["O", "2i", 0.3661, 0.4794, 0.4549], ["O", "2i", 0.3766, 0.4062, 0.7117], ["O", "2i", 0.4166, 0.3574, 0.2504], ["Cl", "2i", 0.0531, 0.7133, 0.0101], ["Cl", "2i", 0.3074, 0.9737, 0.9816]], "relaxed_in": "r²SCAN+rVV10", "before_relaxation": {"source": "a measured one from the Crystallography Open Database", "space_group": "P-1", "cell": {"a": 7.727, "b": 8.525, "c": 11.7, "alpha": 85.44, "beta": 88.43, "gamma": 73.8}, "sites": [["Au", "1a", 0, 0, 0], ["H", "1h", 0.5, 0.5, 0.5], ["H", "2i", 0.0274, 0.55, 0.6501], ["H", "2i", 0.0437, 0.5953, 0.2891], ["H", "2i", 0.0495, 0.1418, 0.7526], ["H", "2i", 0.1088, 0.8565, 0.7575], ["H", "2i", 0.1713, 0.4837, 0.8254], ["H", "2i", 0.2207, 0.2879, 0.1864], ["H", "2i", 0.2269, 0.2914, 0.8068], ["H", "2i", 0.2433, 0.7176, 0.6004], ["H", "2i", 0.2919, 0.0259, 0.2806], ["H", "2i", 0.2982, 0.4143, 0.4944], ["H", "2i", 0.3145, 0.8606, 0.435], ["H", "2i", 0.3694, 0.6681, 0.2479], ["H", "2i", 0.3741, 0.4902, 0.1], ["H", "2i", 0.386, 0.4283, 0.3934], ["H", "2i", 0.4166, 0.5964, 0.8741], ["H", "2i", 0.4183, 0.1891, 0.1459], ["H", "2i", 0.4764, 0.0486, 0.3274], ["H", "2i", 0.4978, 0.3073, 0.8551], ["C", "2i", 0.0636, 0.4322, 0.6764], ["C", "2i", 0.1039, 0.0851, 0.6883], ["C", "2i", 0.139, 0.9156, 0.6913], ["C", "2i", 0.1486, 0.1718, 0.591], ["C", "2i", 0.2085, 0.4019, 0.7675], ["C", "2i", 0.2179, 0.8335, 0.5976], ["C", "2i", 0.225, 0.0866, 0.4951], ["C", "2i", 0.2609, 0.9182, 0.4991], ["C", "2i", 0.3463, 0.2377, 0.2122], ["C", "2i", 0.3504, 0.1066, 0.3061], ["C", "2i", 0.4672, 0.4622, 0.1604], ["C", "2i", 0.4836, 0.6154, 0.2087], ["O", "2i", 0.1225, 0.3375, 0.5792], ["O", "2i", 0.2552, 0.1851, 0.402], ["O", "2i", 0.3698, 0.4753, 0.4575], ["O", "2i", 0.3719, 0.4152, 0.7125], ["O", "2i", 0.4179, 0.3598, 0.2523], ["Cl", "2i", 0.0547, 0.7227, 0.006], ["Cl", "2i", 0.3007, 0.9748, 0.9966]]}}, "values": {"formation_energy_eV_per_atom": -0.358, "energy_above_hull_meV_per_atom": 211, "cohesive_energy_eV_per_atom": 4.42, "band_gap_eV": 0.41, "gap_is_direct": false, "least_direct_gap_eV": 0.49, "density_g_per_cm3": 1.95, "volume_Å3_per_atom": 9.25, "magnetic_order": "none", "formation_energy_with_spin_orbit_eV_per_atom": -0.359, "band_gap_with_spin_orbit_eV": 0.46, "least_direct_gap_with_spin_orbit_eV": 0.54, "covalent_groups_of_non_metals_per_formula_unit": {"H3O": 1, "C24H32O8": 1, "H2O": 1}, "dimensions_of_bonding": 0, "is_polar": false, "nearest_neighbours_Å": {"H–O": 0.98, "H–C": 1.08, "C–O": 1.36, "Au–Cl": 2.29}, "neighbours": {"Au": "4 Cl (2 at 2.29 and 2 at 2.30 Å) [AuCl₄ square]", "H1": "2 O at 1.21 Å (180° apart)", "H2, H3, H4, H5, H6, H7, H8, H9, H10, H12, H13, H14, H16, H17, H18 and H19": "1 C at 1.08 to 1.10 Å", "H11": "1 O at 0.98 Å, facing 1 O at 1.84 Å (O–H···O 165°)", "H15": "1 O at 1.00 Å, facing 1 O at 1.64 Å (O–H···O 172°)", "C1, C5, C9, C10, C11 and C12": "2 H at 1.09 to 1.10 Å (107 to 110° apart), 1 O at 1.42 to 1.43 Å and 1 C at 1.50 to 1.51 Å (O–C–C 107 to 113°)", "C2, C3, C6 and C8": "1 H at 1.08 to 1.09 Å and 2 C at 1.38 to 1.40 Å (C–C–C 120 to 121°)", "C4 and C7": "1 O at 1.36 to 1.37 Å and 2 C at 1.39 to 1.41 Å", "O1, O2, O4 and O5": "2 C at 1.36 to 1.43 Å (111 to 119° apart)", "O3": "3 H (1 at 0.98, 1 at 1.00 and 1 at 1.21 Å)", "Cl1 and Cl2": "1 Au at 2.29 to 2.30 Å"}, "lowest_mixture_of_other_formulas": [{"formula": "(H3O)Cl·2H2O", "space_group": "Cc", "share_of_atoms": 0.434, "formation_energy_eV_per_atom": -1.036, "structure_is_from": "the Materials Project"}, {"formula": "C", "share_of_atoms": 0.273}, {"formula": "CH4", "space_group": "I-43m", "share_of_atoms": 0.214, "formation_energy_eV_per_atom": -0.258, "structure_is_from": "the Materials Project"}, {"formula": "(H3O)Cl", "space_group": "R3m", "share_of_atoms": 0.066, "formation_energy_eV_per_atom": -0.969, "structure_is_from": "the Materials Project"}, {"formula": "Au", "share_of_atoms": 0.013}], "energy_above_that_mixture_meV_per_atom": 211}, "measured": ["Measured at 123 K: a = 7.727 Å, b = 8.525 Å, c = 11.700 Å, α = 85.44°, β = 88.43° and γ = 73.80° (Inorganic Chemistry, 2001; COD 4320264). The relaxed volume is 4.7% smaller. In the measured cell, the relaxed fractional coordinates put every atom but H within 0.19 Å of its measured place, and every H within 0.28 Å. A measured place of H is often rough, above all where it was found with X-rays, which hardly see H and put it too near the atom that it is bonded to."], "notes_on_the_results": {"notes": ["DFT reaches this structure both by itself and after a learned potential has taken the relaxation's first steps. No distortion of lower symmetry was looked for, except any that an order of spins or orbitals brings, so the crystal may be unstable against one.", "With a gap as narrow as this crystal's, r²SCAN+rVV10 can put the wrong valley lowest, as it does in Ge.", "The strongest bonds, judged by their lengths, form separate C₂₄H₃₂O₈, H₅O₂ and AuCl₄ groups, and the shortest contact between those is H–O at 1.64 Å. Between atoms other than H it is O–O at 2.64 Å.", "No moments survive from a start with parallel spins.", "The band gap is indirect, from the zone-boundary point k = (0.5, 0, −0.5) to the zone-boundary point k = (0, 0, 0.5). The least direct gap lies at the zone-boundary point k = (0, 0, 0.5). Here k is in the reciprocal axes of the conventional cell.", "In r²SCAN+rVV10, a gap as narrow as this crystal's is often half the real one, or less."]}, "run_times": {"relaxation_and_ground_state": ["The learned potential PET-MAD, first guess at the structure, which DFT may not use (76 atoms): 65 s on 4 vCPUs (AMD EPYC).", "r²SCAN+rVV10 single point, 5 runs (76 atoms): from 15 s to 31 s (both of those: 12 k-points, spin-polarised) on 16 vCPUs, summing to 1.9 min.", "r²SCAN+rVV10 relaxation, 4 runs (76 atoms): from 21 s (18 k-points, 8 steps) to 59 s (32 k-points, 13 steps) on 16 vCPUs, summing to 2.3 min.", "r²SCAN+rVV10 single point with band energies, 2 runs (76 atoms, 40 k-points): 28 s (bands at 37 k-points) and 97 s (bands at 115 k-points) on 16 vCPUs.", "r²SCAN+rVV10+SOC single point with band energies (76 atoms, 18 k-points, bands at 12 k-points): 32 s on 16 vCPUs (AMD EPYC).", "Together these used 1.9 vCPU-hours."]}}